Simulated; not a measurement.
{"formula": "Pt6CuSn", "space_group": "Fm-3m", "property": "plasma frequency and Fermi velocity", "method": {"name": "r²SCAN", "program": "The DFT code and BoltzTraP2 26.3.1", "known_error": "In our tests on 28 metals, its plasma frequencies missed the measured ones by 13% in the median and were mostly too high, most of all in the magnets Fe and FeSn, at 1.7 and 2.6 times the measured."}, "notes": ["BoltzTraP2 interpolated the bands from 72 irreducible k-points. The sums over the Fermi surface are at 300 K, without spin–orbit coupling. The plasma frequency is Drude's, unscreened. All electrons are taken to have one mean free path λ, which isn't calculated. Correlations that make electrons heavier are left out."], "values": {"plasma_frequency_eV": 4.17, "rms_fermi_velocity_1e5_m_per_s": 3.53, "resistivity_times_mean_free_path_1e-16_ohm_m2": 10.5}, "structure": {"cell": {"a": 7.9}, "sites": [["Pt", "24d", 0, 0.25, 0.25], ["Cu", "4a", 0, 0, 0], ["Sn", "4b", 0.5, 0.5, 0.5]], "relaxed_in": "r²SCAN", "starting_structure": "a calculated one, made by putting other elements into a structure from the Materials Project or the Crystallography Open Database and relaxing it with the learned potential PET-OMat"}, "ground_state": {"method": "r²SCAN", "program": "dft", "energy_above_hull_meV_per_atom": 30, "magnetic_order": "none"}, "notes_on_the_results": {"notes": ["On their own k-mesh, these sums have 0.82 states per eV and atom at the Fermi level."]}, "run_times": {"this_property": ["r²SCAN single point with band energies, 2 runs (8 atoms, 7×7×7 k-mesh): 9 s (bands at 35 k-points) and 11 s (bands at 72 k-points) on 4 vCPUs (AMD EPYC).", "r²SCAN single point with band energies (8 atoms, 7×7×7 k-mesh, bands at 320 k-points): 9 s on 16 vCPUs (AMD EPYC).", "BoltzTraP2, band interpolation and Boltzmann transport, 2 runs (8 atoms): 7 s (8 bands, 72 irreducible k-points) and 8 s (7 bands, 35 irreducible k-points) on 4 vCPUs (Intel Xeon).", "Together these used 4.7 vCPU-minutes."]}}